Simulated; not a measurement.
{"subject": "Segregation of O as an interstitial to the coincidence interface of tetragonal MoSi2(110) with Ta-terminated WC-type TaN(0001)", "series": ["Guests as interstitials at the coincidence interface of tetragonal MoSi2(110) with Ta-terminated WC-type TaN(0001), in which the guest changes", "O as an interstitial at the interfaces of MoSi2 (C11b), in which the other material or the faces that meet changes"], "method": "Plane-wave PAW r²SCAN, at a cutoff of 540 eV, with no spin–orbit coupling, zero-point energy or entropy. The periodic cell has 135 sites and one guest for every 0.71 nm² of the interface, 9.0 Å from its images. Its size is fixed, and its second interface, whose atoms are held, is 13.6 Å away across the MoSi2. The learned potential PET-MAD proposed forms at the interface from 66 starts. r²SCAN relaxed 6 of those forms, mostly the likeliest to be lowest. The perfect crystal, in a cell of 81 sites, was searched likewise. Throughout, the perfect crystal included, the guest is an added atom. It may prefer another sort of site, which isn't compared here. A guest beside a vacancy wasn't tried, and a large one may lie lower there. Nor was it tried on the sites of the TaN or inside that, where it may lie lower. Relaxations ran to 0.015 eV/Å, looser than the program's default, on 6 k-points with a Gaussian smearing of 0.25 eV. Each energy is a single point on 34 k-points, at a smearing of 0.15 eV, with a search for lower electronic states, extrapolated to no smearing. In those the program solves a few k-points and interpolates to the rest, which isn't its default, and the search's trials take a coarser mesh. The other cells' meshes are about as dense. The other methods are such single points on r²SCAN's lowest structures, scaled to their own volume of MoSi2: PBEsol (510 eV, lengths × 0.9978) and RPBE (510 eV, lengths × 1.0101). Neighbours are an element's atoms up to 1.25 times as far as its nearest. A segregation energy is a form's energy less that of the guest's lowest form in the perfect crystal, so a negative one means that the interface binds it. The perfect crystal's lowest form was also relaxed in r²SCAN in a cell of 432 sites. That changes its lowest energy by -0.08 eV in r²SCAN, -0.08 eV in PBEsol and -0.08 eV in RPBE, and the segregation energies count from there. Whether the guest would dissolve or precipitate isn't tested.", "known_errors": "In our tests on 6 cases at interfaces, twice the area moved the lowest segregation energy by 0.04 eV on average (8% of the mean size, and at most 0.11 eV), and the change in the work of separation by 0.07 eV on average (8% of the mean size, and at most 0.18 eV). Harder searches on other potentials found a form over 0.05 eV lower, in the bulk or at the interface, in none of 20 random cases, and on the faces in 4 of 20. None of those tests had a compound wire or SiO2. An added guest in a conducting compound has many forms. In MoSi2 and WSi2 a defect's energy can converge slowly with the cell's size. So a weak binding's sign may differ at a lower coverage. ", "lab_check": "Too few measurements could be compared to pass or fail our segregation energies at interfaces. Against the only one, a loosely measured enthalpy at Al's interface with Al₂O₃, r²SCAN bound the guest too weakly, by 57% of the measured size.", "clean_interface": {"method": "r²SCAN", "surface_cells_of_wire_and_partner": [4, 9], "angle_between_their_shortest_lattice_vectors_deg": 0.1, "wire_strain_percent": 0, "partner_principal_strains_percent": [2.8, 2.5], "wire_thickness_A": 13.6, "partner_thickness_A": 11.0, "wire_atoms_in_a_full_layer": 12, "wire_atoms_added_at_the_interface": 0, "wires_outer_layers": [{"atoms": 12, "spacing_from_the_partners_first_layer_A": 2.36}], "pairs_across_the_interface": {"Mo-N": {"shortest_A": 3.85}, "Mo-Ta": {"shortest_A": 2.56, "within_3.89_A": {"pairs_per_nm2": 24.0, "mean_A": 3.26}}, "Si-N": {"shortest_A": 3.72}, "Si-Ta": {"shortest_A": 2.53, "within_3.37_A": {"pairs_per_nm2": 25.4, "mean_A": 2.82}}}, "work_of_separation_J_m2": 4.58, "work_of_parting_one_layer_within_the_wire_J_m2": 3.77, "found_by": "learned potentials' searches over translations and the number of the wire's formula units, with the lowest forms relaxed in r²SCAN. The orientation and termination were chosen, and the interface was kept sharp."}, "in_the_perfect_crystal": [{"form": "interstitial", "r²SCAN": {"nearest_site_of_the_clean_cell_A": 1.65, "guest_to_neighbours_A": {"Si": [1.79, 1.79], "Mo": [2.04, 2.04]}, "guest_Voronoi_volume_A3": 8.7, "largest_move_of_the_host_A": 0.22, "guest_Bader_charge_e": -1.67}}, {"form": "interstitial", "r²SCAN": {"nearest_site_of_the_clean_cell_A": 1.19, "guest_to_neighbours_A": {"Si": [1.6, 1.74], "Mo": [1.98]}, "guest_Voronoi_volume_A3": 9.4, "largest_move_of_the_host_A": 0.45, "guest_Bader_charge_e": -1.73, "above_the_lowest_eV": 0.14}}], "at_the_interface": [{"form": "interstitial, 0.5 Å from the plane, towards the TaN", "such_places_per_nm2": 1.41, "r²SCAN": {"nearest_site_of_the_clean_cell_A": 1.8, "guest_to_neighbours_A": {"Ta": [2.03, 2.03, 2.05], "Mo": [2.13], "Si": [2.49, 2.86, 2.92], "N": [2.71, 2.75, 2.76]}, "guest_Voronoi_volume_A3": 10.6, "largest_move_of_the_host_A": 0.26, "guest_Bader_charge_e": -1.29, "segregation_energy_eV": -4.33}}, {"form": "interstitial, 0.6 Å from the plane, towards the TaN", "such_places_per_nm2": 1.41, "r²SCAN": {"nearest_site_of_the_clean_cell_A": 1.76, "guest_to_neighbours_A": {"Ta": [1.99, 2.02, 2.04], "Mo": [2.07], "N": [2.68, 2.69, 2.7], "Si": [2.71, 2.81, 3.0]}, "guest_Voronoi_volume_A3": 10.5, "largest_move_of_the_host_A": 0.29, "guest_Bader_charge_e": -1.29, "segregation_energy_eV": -4.12}}, {"form": "interstitial, 0.6 Å from the plane, towards the TaN", "such_places_per_nm2": 1.41, "r²SCAN": {"nearest_site_of_the_clean_cell_A": 1.73, "guest_to_neighbours_A": {"Ta": [2.01, 2.02, 2.04], "Mo": [2.11], "Si": [2.6, 2.84, 2.97], "N": [2.7, 2.72, 2.73]}, "guest_Voronoi_volume_A3": 10.5, "largest_move_of_the_host_A": 0.51, "guest_Bader_charge_e": -1.29, "segregation_energy_eV": -3.82}}, {"form": "interstitial, 0.3 Å from the plane, towards the TaN", "such_places_per_nm2": 1.41, "r²SCAN": {"nearest_site_of_the_clean_cell_A": 1.32, "guest_to_neighbours_A": {"Si": [1.72], "Ta": [2.02, 2.03, 2.06]}, "guest_Voronoi_volume_A3": 10.0, "largest_move_of_the_host_A": 0.4, "guest_Bader_charge_e": -1.52, "segregation_energy_eV": -3.68}}, {"form": "interstitial, on the plane", "such_places_per_nm2": 1.41, "r²SCAN": {"nearest_site_of_the_clean_cell_A": 1.65, "guest_to_neighbours_A": {"Si": [1.8], "Ta": [2.07, 2.09, 2.15], "Mo": [2.24]}, "guest_Voronoi_volume_A3": 9.6, "largest_move_of_the_host_A": 0.22, "guest_Bader_charge_e": -1.52, "segregation_energy_eV": -3.46}}, {"form": "interstitial, 0.3 Å from the plane, towards the TaN", "such_places_per_nm2": 1.41, "r²SCAN": {"nearest_site_of_the_clean_cell_A": 1.83, "guest_to_neighbours_A": {"Ta": [2.0, 2.03, 2.03], "Mo": [2.03], "Si": [2.27, 2.71], "N": [2.43]}, "guest_Voronoi_volume_A3": 9.8, "largest_move_of_the_host_A": 0.28, "guest_Bader_charge_e": -1.32, "segregation_energy_eV": -3.19}}], "lowest_form": {"segregation_energy_eV": {"r²SCAN": -4.33, "PBEsol": -3.98, "RPBE": -3.86}, "agreement": "The methods agree on the sign. In r²SCAN, PBEsol and RPBE the interface binds the guest. They span 0.47 eV, or 11% of the largest."}, "cohesion": {"method": "The cell is parted between its two materials by 13 Å of vacuum, with a dipole correction, and relaxed. The change in the work of separation is the guest's energy on the faces less that in its lowest form at the interface (Rice and Wang's measure), so a positive one strengthens it and a negative one embrittles it. This is ideal brittle parting, with no plasticity, and it matters only as far as the guest gathers there. r²SCAN relaxed 6 of the potential's forms on the faces. The two materials stay joined at the cell's second interface.", "lab_check": "This sort missed its lab check, of the sign of a guest's effect on adhesion. With the guest in the lowest form that counted on either face, r²SCAN (in some cases r²SCAN+rVV10) had the right sign in 12 of 13 cases where it lowers a measured adhesion, and in 6 of 11 where it raises one (3 of 11 before we found values on oxides' faces unsound, and stopped counting them). With the guest kept on the wire's face those were 9 of 13 and 9 of 11. Most of the measurements are loose, and a bare face can be far more reactive than a real one.", "doubts": ["Some of these results are doubtful; see the notes after them."], "with_the_guest_on_the_face_of_the_wire": {"form": "added, 1.1 Å beyond the outermost plane of the face of MoSi2", "r²SCAN": {"guest_to_neighbours_A": {"Si": [1.78, 1.78], "Mo": [2.42, 2.85]}, "largest_move_of_the_host_A": 0.08, "guest_Bader_charge_e": -1.59, "change_in_work_function_eV": 0.17, "segregation_energy_eV": -4.69}, "change_in_work_of_separation_eV_per_guest": {"r²SCAN": -0.35, "PBEsol": -0.4, "RPBE": -0.59}, "at_this_coverage": {"r²SCAN": {"J_m2": -0.08, "percent_of_the_clean_work": -1.7}}, "agreement": "The methods agree on the sign. In r²SCAN, PBEsol and RPBE it lowers the work of this parting, which isn't the easiest. They span 0.24 eV, or 41% of the largest."}, "with_the_guest_on_the_face_of_the_other_material": {"form": "added, 1.1 Å beyond the outermost plane of the face of TaN", "r²SCAN": {"guest_to_neighbours_A": {"Ta": [2.06, 2.06, 2.06], "N": [2.62]}, "largest_move_of_the_host_A": 0.03, "guest_Bader_charge_e": -1.25, "change_in_work_function_eV": -0.06, "segregation_energy_eV": -6.94}, "change_in_work_of_separation_eV_per_guest": {"r²SCAN": -2.61, "PBEsol": -2.59, "RPBE": -2.71}, "at_this_coverage": {"r²SCAN": {"J_m2": -0.59, "percent_of_the_clean_work": -12.9}}, "agreement": "The methods agree on the sign. In r²SCAN, PBEsol and RPBE it lowers the work of separation of the interface. They span 0.12 eV, or 4% of the largest."}, "notes_on_the_results": {"doubts": ["In r²SCAN, on the faces, the cell without the guest is magnetic, which may be an artefact.", "The clean MoSi2 parts more easily within itself, so this isn't where the joint would break, and its own atoms may also gain by staying on the other face."]}}, "structure": {"about": "The lowest form at the interface, relaxed in r²SCAN, in Å, from the guest outwards. The interface is normal to z.", "cell": [[9.035, 0.0, 0.0], [4.496, 7.837, 0.0], [-0.118, 0.205, 24.664]], "atoms": "O 0.00 0.00 0.00; Ta 1.69 0.96 0.59; Ta -1.69 0.95 0.60; Ta 0.02 -1.97 0.58; Mo 0.01 1.20 -1.76; Si -0.02 -1.48 -2.01; N 0.00 1.75 2.06; N -1.52 -0.90 2.11; N 1.53 -0.91 2.11; Si -2.31 -0.19 -1.68; Si 2.39 -0.18 -1.66; Ta -2.97 -1.76 0.70; Ta 2.97 -1.76 0.72; Ta -0.02 3.49 0.55; Si -2.15 2.53 -1.65; Si 2.19 2.54 -1.66; Ta -1.50 0.85 3.50; Ta 1.51 0.85 3.50; Ta 0.01 -1.76 3.50; Mo -2.25 -2.73 -1.78; Mo 2.31 -2.73 -1.75; N 3.04 1.71 2.14; N -3.04 1.72 2.14; N 0.03 -3.52 2.14; Si -1.10 0.55 -4.00; Mo 1.18 -0.77 -4.00; Si 0.02 3.85 -1.97; Si 1.14 1.84 -3.99; Ta 4.52 0.70 0.77; Ta 3.08 3.46 0.67; Si -1.13 -2.09 -4.07; Ta 0.00 3.45 3.48; Si -4.48 -1.36 -1.47; Ta -3.00 -1.77 3.53; Ta 3.02 -1.77 3.55; Mo 4.54 1.34 -1.73; N -2.99 -3.50 2.08; N -4.51 -0.95 2.18; N 0.00 1.72 4.93; Mo -1.13 3.15 -4.01; N -1.48 -0.88 4.95; N 1.51 -0.89 4.95; Mo -3.36 -0.75 -3.98; Si 3.43 0.56 -3.95; Si 1.17 -3.38 -3.99; Si -3.38 1.86 -3.97; Ta 3.01 3.45 3.52; Ta 4.52 0.84 3.56; N 3.01 1.72 4.95; N -3.00 1.72 4.97; N 0.02 -3.50 4.95; Mo 3.39 3.16 -4.00; Si 4.50 3.88 -1.62; Si -3.34 -3.36 -4.05; Mo 0.02 1.18 -6.26; Si 0.05 -1.41 -6.27; Ta 1.52 0.85 6.38; Ta 0.02 -1.76 6.38; Ta -1.49 0.85 6.39; Si -2.25 -0.12 -6.24; Si 2.28 -0.12 -6.27; N -3.00 -3.51 4.93; N -4.51 -0.90 4.98; Ta 5.95 3.46 0.65; Si 2.29 2.50 -6.25; Si -2.24 2.50 -6.28; Si -5.61 -2.07 -3.98; Mo -2.23 -2.73 -6.27; Mo 2.29 -2.73 -6.25; Ta -0.01 3.47 6.35; Ta -3.00 -1.75 6.37; N -6.02 -3.51 2.08; Ta 3.03 -1.76 6.42; Si 0.00 3.79 -6.27; Ta 6.02 3.45 3.53; Mo 4.54 1.18 -6.25; Si -4.48 -1.41 -6.25; Ta 3.01 3.47 6.35; Ta 4.53 0.85 6.40; N 0.02 1.72 7.79; N -1.46 -0.89 7.80; N 1.52 -0.88 7.84; N 3.03 1.74 7.79; N -2.99 1.73 7.80; N 0.02 -3.51 7.78; N -6.01 -3.51 4.95; Si 4.51 3.78 -6.26; Si -1.09 0.54 -8.51; Mo 1.15 -0.78 -8.52; Si 1.14 1.83 -8.52; Si -1.12 -2.10 -8.54; N -3.04 -3.47 7.72; N -4.49 -0.88 7.82; Mo -1.12 3.14 -8.53; Mo -3.36 -0.79 -8.51; Si 3.42 0.54 -8.53; Si 1.16 -3.39 -8.51; Ta 1.58 0.85 9.25; Ta 0.03 -1.81 9.25; Ta 6.03 3.47 6.39; Ta -1.45 0.85 9.34; Mo 3.40 3.14 -8.53; Si -3.34 -3.39 -8.54; Ta -0.01 3.44 9.19; Ta -2.97 -1.73 9.20; Ta 3.05 -1.78 9.35; Ta 2.91 3.55 9.14; Ta 4.56 0.93 9.25; Si 5.64 1.82 -8.53; Si -5.64 -2.10 -8.51; N -6.00 -3.51 7.83; Mo 0.02 1.18 -10.78; Si 0.02 -1.44 -10.79; Si -2.27 -0.16 -10.73; Si 2.27 -0.14 -10.80; Si -2.25 2.48 -10.80; Mo 2.27 -2.75 -10.76; Si 2.29 2.48 -10.84; Mo -2.22 -2.76 -10.81; Si 0.01 3.78 -10.81; Ta 5.98 3.39 9.27; Mo 0.98 -0.57 11.64; Si -4.47 -1.43 -10.73; Si -1.32 -1.88 11.51; Si 0.97 2.07 11.52; Mo 4.54 1.16 -10.78; Si -1.26 0.68 11.86; Si 1.08 -3.11 11.54; Si 3.26 0.64 11.54; Mo -1.25 3.36 11.63; Si -3.43 1.94 11.53; Mo -3.53 -0.61 11.65; Si 4.53 3.77 -10.82; Si -3.42 -3.23 11.41; Mo 3.40 3.25 11.63; Si -5.70 -1.91 11.86"}, "run_times": ["relaxations with the learned potential PET-MAD, which propose the guest's sites, 3 runs (81 to 135 atoms): 101 to 310 s each on 16 vCPUs (AMD EPYC, Intel Xeon).", "r²SCAN relaxation, 19 runs (81 to 136 atoms): 50 to 775 s each on 8 vCPUs (AMD EPYC, Intel Xeon).", "r²SCAN single point, with a search for lower electronic states, in the DFT code, 5 runs (81 to 82 atoms): 267 to 437 s each on 8 vCPUs (AMD EPYC).", "PBEsol stresses of the perfect crystal, for its lattice, in the DFT code (3 atoms): 20 s on 16 vCPUs (AMD EPYC).", "PBEsol single point, with a search for lower electronic states, in the DFT code, 4 runs (81 to 82 atoms): 125 to 253 s each on 8 vCPUs (AMD EPYC).", "RPBE stresses of the perfect crystal, for its lattice, in the DFT code (3 atoms): 19 s on 16 vCPUs (AMD EPYC).", "RPBE single point, with a search for lower electronic states, in the DFT code, 4 runs (81 to 82 atoms): 143 to 227 s each on 8 vCPUs (AMD EPYC).", "r²SCAN single point, with a search for lower electronic states, in the DFT code (135 atoms): 902 s on 16 vCPUs (AMD EPYC).", "r²SCAN single point, with a search for lower electronic states, in the DFT code, 10 runs (135 to 136 atoms): 44 to 151 s each on one H200.", "PBEsol single point, with a search for lower electronic states, in the DFT code, 6 runs (135 to 136 atoms): 30 to 69 s each on one H200.", "RPBE single point, with a search for lower electronic states, in the DFT code, 6 runs (135 to 136 atoms): 25 to 82 s each on one H200.", "r²SCAN relaxation, in which at least one calculation stopped for want of memory, 8 runs: 353 to 1,455 s each on 8 vCPUs (AMD EPYC, Intel Xeon).", "r²SCAN relaxation, 8 runs (135 to 136 atoms): 13 to 30 s each on one H200.", "rev-vdW-DF2 stresses of the perfect crystal, for its lattice, in the DFT code (3 atoms): 36 s on 16 vCPUs (Intel Xeon).", "rev-vdW-DF2 single point, with a search for lower electronic states, in the DFT code, 2 runs (81 to 82 atoms): 183 to 313 s each on 8 vCPUs (AMD EPYC, Intel Xeon).", "r²SCAN relaxation (433 atoms): 20 s on one H100.", "r²SCAN single point, with a search for lower electronic states, in the DFT code, 2 runs (432 to 433 atoms): 61 to 83 s each on one H100.", "PBEsol single point, with a search for lower electronic states, in the DFT code, 2 runs (432 to 433 atoms): 28 to 42 s each on one H100.", "RPBE single point, with a search for lower electronic states, in the DFT code, 2 runs (432 to 433 atoms): 34 to 42 s each on one H100.", "rev-vdW-DF2 single point, with a search for lower electronic states, in the DFT code, 2 runs (432 to 433 atoms): 29 to 45 s each on one H100."]}